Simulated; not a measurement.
{"formula": "Li8Nb2O9", "space_group": "P-1", "property": "point defect", "of": {"defect": "W on Nb's site", "site": ["Nb", "2i", 0.2426, 0.1274, 0.6385]}, "method": {"name": "DD-RSH-CAM supercell at one k-point, with the atoms held where r²SCAN left them after a search in PBEsol, and corrected for its size", "program": "VASP 6.6.1, with our DFT code for the band gap and the permittivities, and pydefect 0.10.1 for the correction", "known_error": "Seventeen donors' levels were 0.19 eV from measured ones on average, but the six deeper than 0.1 eV were 0.4 off and the worst 1.7."}, "notes": ["VASP then ran DD-RSH-CAM on five of the defect's structures and on the perfect cell, with the atoms held. Those are the states that were stable in r²SCAN or might become so, with any other spin that lay lowest in PBEsol but that neither of the two could hold, and the hybrid hasn't tested any other charge. The valence-band top is the perfect cell's highest level, moved by r²SCAN's step from its k-point to the true top, and the gap of 6.6 eV is DD-RSH-CAM's by our DFT code. DD-RSH-CAM's share of exact exchange falls from 100% at short range to 27% at long range, which is the inverse of the crystal's electronic permittivity, and is half way between at 0.4 Å. Where a band edge is made of d levels whose shell isn't full, DD-RSH-CAM's gap can be far too wide: by 1 to 3 eV in the monoxides from MnO to NiO (Liu et al., 2020, J. Phys.: Condens. Matter 32, 015502). In our tests it is 0.7 eV too wide in TiO₂, whose shell is empty, and in LiCoO₂, whose cobalt has no moment, it is 6.5 eV where HSE06 gives 4.2.", "The exact exchange is cut off at 7.0 Å, the radius of a sphere of the supercell's volume, but the nearest images lie only 8.8 Å apart. A bond's or an ion's electrons spread over an Å or two, so they partly exchange with their own copies, which lowers the valence band, and can put a level in DD-RSH-CAM too high in the gap by perhaps 0.2 eV.", "Spin–orbit coupling is left out, though it is strong in the 5d shell of W, so any level or spin that involves that shell is less sure.", "The remaining notes are on the crystal's structure and ground state.", "In a wide-gap oxide of Ti, V, Nb, Ta, Mo or W, the gap in r²SCAN is typically 0 to 15% below the measured edge of absorption, by our tests."], "caution": "Some of these results are doubtful; see the notes after them.", "values": {"stable_charges": null, "transition_levels": null}, "structure": {"cell": {"a": 5.845, "b": 8.763, "c": 15.144, "alpha": 87.15, "beta": 79.16, "gamma": 70.65}, "sites": [["Li", "2i", 0.0216, 0.1257, 0.0429], ["Li", "2i", 0.0672, 0.6216, 0.462], ["Li", "2i", 0.0913, 0.8776, 0.7368], ["Li", "2i", 0.0957, 0.4083, 0.1429], ["Li", "2i", 0.1705, 0.6239, 0.2383], ["Li", "2i", 0.1751, 0.8702, 0.5372], ["Li", "2i", 0.2056, 0.3732, 0.9605], ["Li", "2i", 0.2445, 0.909, 0.3459], ["Li", "2i", 0.2856, 0.6274, 0.0498], ["Li", "2i", 0.2897, 0.3758, 0.7625], ["Li", "2i", 0.3297, 0.1289, 0.4456], ["Li", "2i", 0.3684, 0.8394, 0.1599], ["Li", "2i", 0.416, 0.3789, 0.5235], ["Li", "2i", 0.4395, 0.8771, 0.9781], ["Li", "2i", 0.4496, 0.1246, 0.261], ["Li", "2i", 0.4741, 0.6589, 0.6483], ["Nb", "2i", 0.0065, 0.3735, 0.3498], ["Nb", "2i", 0.1413, 0.1245, 0.8565], ["Nb", "2i", 0.2426, 0.1274, 0.6385], ["Nb", "2i", 0.3924, 0.6237, 0.8553], ["O", "2i", 0.0229, 0.3555, 0.8567], ["O", "2i", 0.0367, 0.1369, 0.5546], ["O", "2i", 0.0422, 0.8739, 0.2523], ["O", "2i", 0.1005, 0.6342, 0.9404], ["O", "2i", 0.1034, 0.3764, 0.6574], ["O", "2i", 0.1302, 0.1431, 0.3436], ["O", "2i", 0.1462, 0.8877, 0.0629], ["O", "2i", 0.193, 0.6235, 0.7494], ["O", "2i", 0.2053, 0.3842, 0.4365], ["O", "2i", 0.2638, 0.8731, 0.8429], ["O", "2i", 0.2775, 0.6142, 0.5593], ["O", "2i", 0.3094, 0.3725, 0.2471], ["O", "2i", 0.3401, 0.113, 0.9437], ["O", "2i", 0.359, 0.8961, 0.643], ["O", "2i", 0.4217, 0.364, 0.0563], ["O", "2i", 0.4238, 0.1251, 0.7506], ["O", "2i", 0.4747, 0.8575, 0.441], ["O", "2i", 0.4882, 0.6059, 0.1558]], "relaxed_in": "r²SCAN", "starting_structure": "a calculated one from the Materials Project"}, "ground_state": {"method": "r²SCAN", "program": "our DFT code", "energy_above_hull_meV_per_atom": 0, "magnetic_order": "none"}, "notes_on_the_results": {"notes": ["Charges from +1 to −3 were calculated, in a supercell of 152 atoms whose images lie 8.8 Å apart. There, at one mean-value k-point, away from Γ, VASP relaxed 21 defect structures with PBEsol, and then, with r²SCAN, the best at each charge that the defect held. A relaxation stops, often at its first step in the second functional, once it is predicted to gain under 4 meV more in the first or 8 meV in the second, and that gain is counted. One that runs out of steps may have up to 50 meV left. The size correction (after Kumagai and Oba) uses a static permittivity of 18 to 21 by axis. Of three sites it is on the one that is lowest at a charge of +1, by 0.01 and 0.07 eV in PBEsol. Its other charges were started only there, and on another site its levels may differ. Of the four sites that Nb has, only three were calculated.", "Its levels in DD-RSH-CAM aren't settled, since the exact exchange reaches too far for a supercell of this shape.", "Counting from the valence-band top, the study from r²SCAN's energies, in HSE06's gap of 4.9 eV, has (+1/0) at 3.66 eV; (0/−2) unsettled at 4.87 eV. That puts (+1/0) 1.28 eV below HSE06's conduction-band bottom. That study's energy at a charge of 0 isn't plain r²SCAN's, whose self-interaction tends to spread a carrier. The trapped electron's energy is taken from its orbital, as calculated in the same structure without that carrier. Not all of that study's levels are settled.", "These further numbers aren't settled. By DD-RSH-CAM's own states, at +1, 0, −1 and −2, (+1/0) lies 1.81 eV below the conduction-band bottom, and (0/−2) lies 0.83 eV below the conduction-band bottom."]}, "run_times": {"this_property": ["Our DFT code, r²SCAN DFPT permittivity and Born charges with their ground state (76 atoms, 16 k-points, further k-points of its own for the field's response): 32 s on 16 vCPUs (AMD EPYC).", "Our DFT code, RPA@r²SCAN dielectric matrix at one q-point with its ground state (76 atoms, 2 k-points, 2,998 empty bands, 100 eV screening cutoff): 10 min on 16 vCPUs (Intel Xeon).", "Our DFT code, DD-RSH-CAM single point (76 atoms, 12 k-points): 4.4 min on 32 vCPUs (Intel Xeon).", "Our DFT code, DD-RSH-CAM's screened stand-in single point with band energies (76 atoms, 12 k-points, bands at 3 k-points): 7.0 min on 32 vCPUs (Intel Xeon).", "Our DFT code, r²SCAN single point (76 atoms, 16 k-points): 25 s on 4 vCPUs (Intel Xeon 6975P-C).", "Our DFT code, HSE06 single point with band energies (76 atoms, 12 k-points, bands at 3 k-points): 5.0 min on 32 vCPUs (Intel Xeon).", "Our DFT code, r²SCAN single point with band energies (76 atoms, 30 k-points, bands at 4 k-points): 11 s on 16 vCPUs (AMD EPYC).", "Our DFT code, r²SCAN DFPT Γ-point phonons, permittivity and Born charges with their ground state (76 atoms, 16 k-points, further k-points of its own for the field's response): 13 s on one H100 GPU.", "pydefect, finite-size charge corrections, 33 runs: 2 to 11 s each on 4 vCPUs, summing to 1.9 min.", "Its runs, timed or not, include those on the perfect crystal, and the semilocal search for the defect's structures."]}}